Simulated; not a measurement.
{"formula": "Rb2AcUTe4", "space_group": "P2/m", "property": "magnetic ordering temperature, exchange couplings and magnons", "method": {"name": "r²SCAN linear response, with a classical Monte Carlo", "program": "The DFT code and UppASD 6.0.2", "known_error": "Our tests had too few crystals with such spins to give its error."}, "notes": ["These values belong to the calculated collinear order, which may well not be the real one, and another order would have others.", "The spins are turned slightly, with all the electrons free to relax, and the energy is mapped on E = −Σ J e·e over pairs of unit vectors, so a positive J favours parallel spins.", "The response is on a k-mesh of 96 points, with 92 empty bands and a smearing of 0.05 eV.", "The Curie–Weiss temperature is much rougher than an ordering temperature, and can have the wrong sign where couplings compete.", "With the same couplings, quantum spins S would have mean-field and Curie–Weiss temperatures (S + 1)/S times as large as these classical ones.", "The remaining notes are on the crystal's structure and ground state.", "A partly filled 5f shell has several states in r²SCAN, and a calculation can end in one that is up to 0.1 eV per atom above the lowest, with another gap and another ranking of the magnetic orders.", "The ground state's moments on uranium are the spins alone, without the orbital moments that spin–orbit coupling brings. The real moments on uranium, and their order, may be quite different, or they may vanish.", "The ground state's two gaps alone don't show whether spin–orbit coupling has inverted the bands.", "With spin–orbit coupling a gap in r²SCAN+rVV10 is usually too narrow, unless the bands are inverted, so it needn't be nearer the real one than the gap without.", "r²SCAN+rVV10 can choose the wrong magnetic order, or give one to a crystal that really has none."], "caution": "Some of these results are doubtful; see the notes after them.", "structure": {"cell": {"a": 8.217, "b": 4.742, "c": 8.874, "beta": 107.96}, "sites": [["Rb", "1a", 0, 0, 0], ["Rb", "1e", 0.5, 0.5, 0], ["Ac", "1f", 0, 0.5, 0.5], ["U", "1g", 0.5, 0, 0.5], ["Te", "2m", 0.2483, 0, 0.7149], ["Te", "2n", 0.2733, 0.5, 0.2906]], "relaxed_in": "r²SCAN+rVV10", "starting_structure": "a calculated one from the Alexandria database"}, "values": {"curie_temperature_K": null}, "ground_state": {"method": "r²SCAN+rVV10", "program": "dft", "energy_above_hull_meV_per_atom": 7, "magnetic_order": "ferromagnetic", "kind_of_order_is_decided_in_this_method": false}, "notes_on_the_results": {"notes": ["Because of the f moments of U, none of the figures below is given as a value.", "In this calculation it is an insulator, with a gap of 0.54 eV. That is judged on a k-mesh, between whose points so narrow a gap may close. Its spins are U 3.00 μB, with what they induce around them. Spin–orbit coupling is left out, and the functional describes the f moments of U badly, so what follows may be far from the truth.", "The chief couplings in meV, each with the first atom's number of such neighbours: U–U +1.70 (2 at 4.74 Å), +0.04 (2 at 8.22 Å), +0.08 (4 at 9.49 Å), +0.04 (2 at 9.49 Å).", "All of one atom's couplings add up to: U +3.82 meV. The model fades them out between 7 and 14 Å, and each sum is of the faded ones, though the chief couplings are given whole.", "In the model this order is stable against every small turn, so no spiral, canting or other order lies lower.", "In a classical Monte Carlo (UppASD) it orders at 5.6 K, against 15 K in mean field. In one direction its order has next to no stiffness, since its layers or chains are hardly coupled or since couplings cancel, and a lone layer or chain of such spins never quite orders. So the Monte Carlo's figure is only an estimate: the temperature at which the order spreads across the finite sample that was simulated, or across one of its layers. Whether and where the real crystal orders would depend on its anisotropy and on quantum fluctuations, which are left out. The Curie–Weiss temperature is +15 K for these classical spins.", "Magnons, by UppASD's linear spin-wave theory without anisotropy: their band is 4.9 meV wide, and the stiffness D of ħω = Dq² is 6.3 meV Å², the geometric mean of three principal values that run from 1.2 to 29. That is an exchange stiffness A of 0.02 pJ/m.", "In our tests this response put near neighbours' couplings up to about 4 meV too far in favour of the order that it started from. With couplings as weak as these, that can decide whether the order is stable, and raise its temperature and its magnons' energies and speeds.", "The remaining notes are on the crystal's structure and ground state.", "The magnetic order is undecided, since the lowest states are too close to rank with confidence.", "The gap depends on the order: in r²SCAN+rVV10 and on the same k-points, another state, with opposed spins and no net moment, has a gap that is 0.10 eV wider.", "The magnetic order is in doubt, since the runs that ranked the orders may have filled the orbitals differently.", "In r²SCAN+rVV10, a gap as narrow as this crystal's is often half the real one, or less."]}, "run_times": {"this_property": ["r²SCAN single point (8 atoms, 50 k-points, spin-polarised, light settings): 1.8 min on 4 vCPUs (AMD EPYC).", "r²SCAN single point with exchange couplings (8 atoms, 96 k-points, spin-polarised): 2.9 min on 32 vCPUs (AMD EPYC).", "UppASD, classical Heisenberg Monte Carlo temperature scan with the model's ground state and spin waves (1 spin and 18 couplings per cell, supercells of some thousands of spins): 14 s on 16 vCPUs (Intel Xeon).", "Together these used 1.7 vCPU-hours."]}}